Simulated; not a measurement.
{"formula": "Sr2Pd5Au12", "space_group": "R-3m", "property": "plasma frequency and Fermi velocity", "method": {"name": "r²SCAN", "program": "The DFT code and BoltzTraP2 26.3.1", "known_error": "In our tests on 28 metals, its plasma frequencies missed the measured ones by 13% in the median and were mostly too high, most of all in the magnets Fe and FeSn, at 1.7 and 2.6 times the measured."}, "notes": ["BoltzTraP2 interpolated the bands from 10066 irreducible k-points. The sums over the Fermi surface are at 300 K, without spin–orbit coupling. The plasma frequency is Drude's, unscreened. All electrons are taken to have one mean free path λ, which isn't calculated. Correlations that make electrons heavier are left out."], "structure": {"cell": {"a": 9.517, "c": 13.848}, "sites": [["Sr", "6c", 0, 0, 0.3331], ["Pd", "6c", 0, 0, 0.0992], ["Pd", "9d", 0.5, 0, 0.5], ["Au", "18f", 0.2999, 0, 0], ["Au", "18h", 0.1655, 0.8345, 0.1806]], "relaxed_in": "r²SCAN", "starting_structure": "a calculated one from the Alexandria database"}, "values": {"plasma_frequency_eV": 4.21, "rms_fermi_velocity_1e5_m_per_s": 6.41, "resistivity_times_mean_free_path_1e-16_ohm_m2": 18.9, "lowest_plasma_frequency_eV": 3.8, "highest_plasma_frequency_eV": 4.93, "resistivity_times_mean_free_path_along_best_axis_1e-16_ohm_m2": 14.2, "resistivity_times_mean_free_path_along_worst_axis_1e-16_ohm_m2": 22.7}, "ground_state": {"method": "r²SCAN", "program": "dft", "energy_above_hull_meV_per_atom": 10, "magnetic_order": "none"}, "notes_on_the_results": {"notes": ["The plasma frequency is 3.80 eV in the ab plane and 4.93 along c, with a root mean square of 4.21. On their own k-mesh, these sums have 0.31 states per eV and atom at the Fermi level.", "The resistivity times λ is 22.7 × 10⁻¹⁶ Ω m² in the ab plane and 14.2 along c, with a harmonic mean of 18.9."]}, "run_times": {"this_property": ["r²SCAN single point with band energies, 35 runs (19 atoms, 112 k-points): from 18 s (bands at 31 k-points) to 4.7 min (bands at 592 k-points) on 16 vCPUs, summing to 87 min.", "BoltzTraP2, band interpolation and Boltzmann transport, 5 runs (19 atoms, 7 bands): from 3 s (31 irreducible k-points) to 14 s (1,243 irreducible k-points) on 4 vCPUs (AMD EPYC), summing to 32 s.", "BoltzTraP2, band interpolation and Boltzmann transport, 2 runs (19 atoms, 7 bands): 47 s (3,560 irreducible k-points) and 7.5 min (10,066 irreducible k-points) on 32 vCPUs (AMD EPYC).", "Together these used 28 vCPU-hours."]}}